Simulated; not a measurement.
{"formula": "Li2MgHfSe4", "space_group": "P2/m", "property": "refractive index and optical absorption", "method": {"name": "r²SCAN by independent particles, moved to HSE06's gap, without excitons, local fields, phonons or spin–orbit coupling", "program": "dft", "known_error": "In our tests on 54 crystals with direct gaps over 1.2 eV, it missed the refractive index measured below the gap by 3% on average, while Abbe numbers were about a quarter too high, and absorption near the edge was often only half the measured."}, "notes": ["The onsets share the error of HSE06's gap. In our tests on 150 semiconductors to which it gave 1 to 4 eV, HSE06 missed the measured gap by 0.3 eV on average, and was up to about 1 eV too narrow in ionic ones.", "The remaining notes are on the crystal's structure and ground state.", "The gap in r²SCAN is typically 20 to 30% too narrow, by our tests.", "With spin–orbit coupling a gap in r²SCAN is usually too narrow, so it needn't be nearer the real one than the gap without."], "caution": "Some of these results are doubtful; see the notes after them.", "structure": {"cell": {"a": 6.672, "b": 3.85, "c": 6.752, "beta": 108.84}, "sites": [["Li", "1a", 0, 0, 0], ["Li", "1e", 0.5, 0.5, 0], ["Mg", "1f", 0, 0.5, 0.5], ["Hf", "1g", 0.5, 0, 0.5], ["Se", "2m", 0.2508, 0, 0.7374], ["Se", "2n", 0.2601, 0.5, 0.2575]], "relaxed_in": "r²SCAN", "starting_structure": "a calculated one from the Alexandria database"}, "values": {"refractive_index_at_long_wavelengths": 2.64, "electronic_permittivity": 6.98, "refractive_index_at_589_nm": 2.74, "refractive_index_at_589_nm_by_polarisation": {"along b": 2.56, "at 37° from c": 2.7, "at 18° from a": 2.95}, "birefringence_at_long_wavelengths": 0.227, "birefringence_at_589_nm": 0.388, "abbe_number": null, "onset_of_direct_absorption_at_1_per_μm_eV": 1.61, "onset_above_band_gap_eV": 0.08, "onset_of_direct_absorption_at_10_per_μm_eV": 3.08, "direct_absorption_at_589_nm_per_μm": 3.0, "efficiency_of_an_ideal_solar_cell_0.5_μm_thick_by_direct_absorption_percent": 26.6}, "ground_state": {"method": "r²SCAN", "program": "dft", "energy_above_hull_meV_per_atom": 17, "magnetic_order": "none"}, "notes_on_the_results": {"notes": ["Every transition is moved up by 0.42 eV, which makes the least direct gap 1.53 eV, as in HSE06. That is also its band gap.", "The transition across r²SCAN's least direct gap, at Γ, is weak: its Kane energy 2|p|²/m is 0.51 eV, as a mean over polarisations. That is summed over the 2 transitions within about 0.03 eV of the lowest. The first transition at that point whose mean Kane energy is 1 eV or more lies 1.69 eV higher.", "Some polarisation reaches 1 per μm at 1.55 eV, and at 2.96 eV all of them do, a spread of 1.42 eV. The first polarisation lies along b and the last at 31° from c, 90° apart.", "Up to 9 eV, the mean ε₂, smoothed by 0.1 eV, has peaks of 1.2 at 2.0 eV, 10 at 3.7 eV and 12 at 7.0 eV.", "Light of 589 nm lies above the direct gap, so the index there is the real part of a complex one, which we haven't tested and which can change fast with the wavelength. The mean index rises by 0.1144 from 656 to 486 nm, for an Abbe number of 15.2, which doesn't count, since the crystal absorbs at or near those wavelengths.", "Sunlight (AM1.5G) offers 28.1 mA/cm² above the band gap of 1.53 eV, of which a film 500 nm thick on a mirror, with no reflection at its front, absorbs 23.6. With only the radiative loss of a perfect absorber with that gap, a film's efficiency would be 26.6%.", "Spin–orbit coupling, which is left out, narrows the least direct gap by 0.15 eV, and may move the onsets by as much. The absorption at 589 nm could then be much stronger."]}, "run_times": {"this_property": ["HSE06 single point with band energies (8 atoms, 96 k-points, bands at 2 k-points): 11 s on 16 vCPUs (AMD EPYC).", "r²SCAN single point with independent-particle optics (8 atoms, 96 k-points, 90 bands, k·p interpolation between the k-points): 24 s on 4 vCPUs (AMD EPYC).", "r²SCAN single point with independent-particle optics (8 atoms, 96 k-points, 1 k-point for the optics, 17 empty bands): 8 s on 4 vCPUs (AMD EPYC).", "Together these used 5.1 vCPU-minutes."]}}